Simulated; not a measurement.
{"formula": "Fe4Al2C", "space_group": "I4_1/amd", "property": "relaxed structure and formation energy", "method": {"name": "r²SCAN", "program": "dft", "known_error": "On magnetic metals in our tests, it missed measured formation enthalpies by 0.08 eV per atom and volumes by 2% on average. Its competing phases and elements may have used any of our builds. Put on one zero, their energies agreed within 0.13 meV per atom in nine of ten, but about one magnetic run in fifty ended in another state."}, "notes": ["A learned potential took the relaxation's first steps, and DFT finished it. No distortion of lower symmetry was looked for, except any that an order of spins or orbitals brings, so the crystal may be unstable against one.", "The hull is built from a list of measured and predicted phases of these elements, in the same method. Most of those were relaxed by a learned potential and then loosely by DFT, which in a few left the potential's cell as it was.", "In our tests the cohesive energies of 22 transition metals missed by 0.4 eV per atom on average, and a compound carries its elements' errors in proportion.", "The states at the Fermi level are averaged over about 0.1 eV.", "A label such as Fe1 counts that element's sites, in the structure's order.", "Our list of phases has no other structure of this formula, so none was compared.", "r²SCAN puts the magnetic metals Cr, Fe and Co too low in energy beside many of their compounds, so one that has been made can seem unstable, most of all where that element is among its competing phases. In our tests, the formation energies of CoSb, Co₂P, Zr₂Co, HfCo₂, FeGe, FeSi and Cr₃Si lay about 0.1 to 0.2 eV per atom above measured ones, but those of Pt's alloys with Cr or Fe (CrPt₃, FePt, FePt₃ and Fe₃Pt) lay about as far below.", "r²SCAN can give a metal moments that are too large, or that the real one lacks, and can choose the wrong order."], "caution": "Some of these results are doubtful; see the notes after them.", "values": {"formation_energy_eV_per_atom": -0.071, "energy_above_hull_meV_per_atom": 123, "cohesive_energy_eV_per_atom": 4.85, "band_gap_eV": 0.0, "states_at_fermi_level_per_eV_per_atom": 0.29, "unenhanced_sommerfeld_coefficient_mJ_per_K2_per_mol_of_atoms": 0.69, "density_g_per_cm3": 6.06, "volume_Å3_per_atom": 11.32, "magnetic_order": "ferrimagnetic", "kind_of_order_is_decided_in_this_method": false, "net_moment_μB_per_formula_unit": 1.95, "dimensions_of_bonding": 3, "is_polar": false, "nearest_neighbours_Å": {"Fe–C": 1.92, "Fe–Al": 2.57}, "neighbours": {"Fe1": "2 C at 1.92 Å (178° apart), 4 Al (2 at 2.57 and 2 at 2.60 Å) and 8 Fe (6 at 2.71 and 2 at 2.74 Å)", "Fe2": "1 C at 1.94 Å, 6 Fe (2 at 2.45, 2 at 2.71 and 2 at 2.74 Å) and 6 Al (2 at 2.58 and 4 at 2.72 Å)", "Al": "10 Fe at 2.57 to 2.72 Å and 2 Al at 2.72 Å [cuboctahedron]", "C": "6 Fe (4 at 1.92 and 2 at 1.94 Å) [CFe₆ octahedron]"}, "lowest_mixture_of_other_formulas": [{"formula": "Fe2Al", "space_group": "P-3m1", "share_of_atoms": 0.857, "formation_energy_eV_per_atom": -0.227, "structure_is_from": "Alexandria"}, {"formula": "C", "share_of_atoms": 0.143}], "energy_above_that_mixture_meV_per_atom": 123}, "structure": {"origin_choice": 2, "cell": {"a": 3.831, "c": 21.593}, "sites": [["Fe", "8e", 0, 0.25, 0.1238], ["Fe", "8e", 0, 0.25, 0.7852], ["Al", "8e", 0, 0.25, 0.2947], ["C", "4a", 0, 0.75, 0.125]], "relaxed_in": "r²SCAN", "before_relaxation": {"source": "a calculated one, made by putting other elements into a structure from the Materials Project or the Crystallography Open Database and relaxing it with the learned potential PET-OMat", "space_group": "I4_1/amd", "origin_choice": 2, "cell": {"a": 3.78, "c": 21.403}, "sites": [["Fe", "8e", 0, 0.25, 0.1241], ["Fe", "8e", 0, 0.25, 0.7855], ["Al", "8e", 0, 0.25, 0.2967], ["C", "4a", 0, 0.75, 0.125]]}}, "notes_on_the_results": {"notes": ["The formation energy is relative to ferromagnetic bcc Fe, fcc Al and graphite.", "The magnetic order is undecided, since the lowest states are too close to rank with confidence.", "In its magnetic order, a distortion strains the crystal by up to 0.5% and shifts atoms by up to 0.04 Å, which is averaged out in the structure that is given.", "Its electrons could fill whole bands, but these overlap the next by at least 1.09 eV."]}, "run_times": {"relaxation_and_ground_state": ["The learned potential PET-OMat, first guess at the structure, which DFT may not use (14 atoms): 8 s on 4 vCPUs (AMD EPYC).", "r²SCAN single point, 17 runs (14 atoms): from 10 s (288 k-points, light settings) to 45 s (288 k-points, spin-polarised, light settings) on 4 vCPUs (AMD EPYC), summing to 7.2 min.", "r²SCAN single point, 42 runs (spin-polarised): from 9 s to 81 s (both of those: 14 atoms, 288 k-points, light settings) on 16 vCPUs (AMD EPYC), summing to 14 min.", "r²SCAN relaxation, 5 runs (14 atoms, 256 k-points, spin-polarised): from 11 s (6 steps) to 42 s (8 steps) on 16 vCPUs (AMD EPYC), summing to 1.9 min.", "r²SCAN single point (14 atoms, 288 k-points, spin-polarised, light settings): 3.8 min on 16 vCPUs (AMD EPYC).", "r²SCAN single point with band energies (14 atoms, 640 k-points, bands at 270 k-points, spin-polarised): 49 s on 16 vCPUs (AMD EPYC).", "Together these used 6.0 vCPU-hours."]}}